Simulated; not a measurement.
{"formula": "Cu2GaAlO4", "space_group": "P-3m1", "property": "electronic permittivity and Born charges", "method": {"name": "HSE06 perturbation theory, with the ions held, on the structure from r²SCAN", "program": "dft", "known_error": "In our tests of HSE06 on 19 crystals without moments, the electronic permittivity was typically 2% from the measured one, and at worst 35% too low."}, "notes": ["The indices and the reflectance, at normal incidence, hold well below the gap and above the vibrations, and the polarisability is by Clausius and Mossotti's relation. A single permittivity is a mean over directions, and the single index and the reflectance follow from the mean electronic permittivity. The principal indices are listed lowest first, and the birefringence is their spread.", "Tensors have x along a and y in the plane of a and b, and a Born tensor is that of the atom at its site's listed position, with a row for each direction of the field. An element's sites are numbered in the structure's order.", "The structure's stability wasn't tested in HSE06.", "The remaining notes are on the crystal's structure and ground state.", "r²SCAN binds monovalent Cu in oxides too weakly against divalent Cu and the metal, by about 0.1 eV for each Cu atom in our test against measurement. So it makes Cu₂O unstable against CuO and Cu, though the real one is stable.", "r²SCAN puts Cu's and Ag's filled d levels too high, so such a compound's gap is typically 0.8 to 1.5 eV too narrow, and can close."], "structure": {"cell": {"a": 2.905, "c": 11.375}, "sites": [["Cu", "2d", "1/3", "2/3", 0.2534], ["Ga", "1a", 0, 0, 0], ["Al", "1b", 0, 0, 0.5], ["O", "2d", "1/3", "2/3", 0.0905], ["O", "2d", "1/3", "2/3", 0.4167]], "relaxed_in": "r²SCAN", "starting_structure": "a calculated one from the Open Quantum Materials Database"}, "values": {"electronic_permittivity": 4.67, "refractive_index": 2.16, "principal_refractive_indices": [1.991, 2.24, 2.24], "birefringence": 0.249, "reflectance_below_the_gap": 0.135, "electronic_polarisability_Å3_per_formula_unit": 10.9, "electronic_permittivity_tensor": [[5.02, 0, 0], [0, 5.02, 0], [0, 0, 3.96]], "born_charges_e": [{"site": "Cu", "mean": 0.99, "tensor": [[0.75, 0, 0], [0, 0.75, 0], [0, 0, 1.49]]}, {"site": "Ga", "mean": 3.15, "tensor": [[3.4, 0, 0], [0, 3.4, 0], [0, 0, 2.66]]}, {"site": "Al", "mean": 3.08, "tensor": [[3.15, 0, 0], [0, 3.15, 0], [0, 0, 2.96]]}, {"site": "O1", "mean": -2.07, "tensor": [[-2.07, 0, 0], [0, -2.07, 0], [0, 0, -2.08]]}, {"site": "O2", "mean": -2.04, "tensor": [[-1.95, 0, 0], [0, -1.95, 0], [0, 0, -2.23]]}]}, "ground_state": {"method": "r²SCAN", "program": "dft", "energy_above_hull_meV_per_atom": 9, "magnetic_order": "none"}, "run_times": {"this_property": ["HSE06 single point (8 atoms, 72 k-points): 15 s on 16 vCPUs (AMD EPYC).", "HSE06 DFPT permittivity and Born charges with their ground state (8 atoms, 72 k-points, 576-point k-mesh for the field's response in a reduced basis, 32-point k-mesh for the exact exchange in that response): 10 min on 16 vCPUs (AMD EPYC).", "Together these used 2.8 vCPU-hours."]}}